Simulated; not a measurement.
{"formula": "Rb2Ni3Te4", "space_group": "Fmmm", "property": "orbital make-up of the electronic states", "method": {"name": "r²SCAN+rVV10, with Löwdin's projections of the states", "program": "our DFT code", "known_error": "In our tests on 61 crystals, our DFT code and VASP agreed within 0.05 eV on a centre and 1 point on a share nine times in ten, but another choice of orbitals often changes a share by 10 to 60% of itself, and typically moves a centre by 0.1 eV, or by 0.3 for an early metal's d and 0.7 for a metal's p."}, "notes": ["Our DFT code projects the states on free atoms' orbitals, made orthogonal by Löwdin's method, and our own script averages over energy, so counts and shares are approximate.", "A shell's centre is the mean energy of the middle 80% of its filled states, over all its element's atoms, and its marks are the means around their 10% and 90% points. Its count includes its share of the bonds, so a formally empty shell has one too.", "Energies are from the valence-band top, and states are counted down to −12 eV, or −17 for Rb 4p, Te 5s and Te 5p. A shell may have gaps between its marks, so its centre is a mean and needn't be a level. Weight in a distant band can pull a mark far out, and the centre too.", "The shares of the highest filled and the lowest empty state are means over any states that are degenerate with them. Those within 0.3 eV can differ, since a flatter band nearby can outweigh that state.", "The rest of the states lies in shells that aren't named, such as most elements' outer s, or in no orbital, as between the atoms. Most metals' empty p shells aren't projected on, so their neighbours' counts and shares take in part of that weight.", "These states are calculated without spin–orbit coupling, which would split Rb 4p and Te 5p.", "The remaining notes are on the crystal's structure and ground state.", "Without spin–orbit coupling, a narrow gap in r²SCAN+rVV10 of a compound of Sb, Te, Hg or Tl can be too wide as well as too narrow."], "values": {"filled_shells": {"Rb 4p": {"electrons_per_atom": 6.0, "centre_eV": -12.19, "lower_mark_eV": -12.4, "upper_mark_eV": -11.9}, "Ni 3d": {"electrons_per_atom": 9.0, "centre_eV": -1.65, "lower_mark_eV": -3.4, "upper_mark_eV": -0.7}, "Te 5s": {"electrons_per_atom": 1.8, "centre_eV": -11.71, "lower_mark_eV": -13.0, "upper_mark_eV": -8.7}, "Te 5p": {"electrons_per_atom": 4.6, "centre_eV": -3.37, "lower_mark_eV": -5.3, "upper_mark_eV": -1.0}}, "shares_within_0.3_eV_of_the_valence_band_top_percent": {"Te 5p": 50, "Ni 3d": 47, "the rest": 2}, "shares_within_0.3_eV_of_the_conduction_band_bottom_percent": {"Ni 3d": 43, "Te 5p": 41, "Te 5s": 6, "the rest": 10}, "shares_of_the_highest_filled_state_percent": {"Te 5p": 58, "Ni 3d": 41, "the rest": 1}, "shares_of_the_lowest_empty_state_percent": {"Ni 3d": 46, "Te 5p": 35, "Te 5s": 6, "the rest": 13}}, "structure": {"cell": {"a": 6.482, "b": 11.326, "c": 13.947}, "sites": [["Rb", "8i", 0, 0, 0.3575], ["Ni", "4a", 0, 0, 0], ["Ni", "8e", 0.25, 0.25, 0], ["Te", "16m", 0, 0.1655, 0.1178]], "relaxed_in": "r²SCAN+rVV10", "starting_structure": "a calculated one from the Alexandria database"}, "ground_state": {"method": "r²SCAN+rVV10", "program": "our DFT code", "energy_above_hull_meV_per_atom": 33, "magnetic_order": "none"}, "notes_on_the_results": {"notes": ["The highest energy at which Rb 4p holds most of the states is −11.91 eV, with no empty range between that and the next filled states."]}, "run_times": {"this_property": ["Our DFT code, r²SCAN+rVV10 single point with density of states (9 atoms, 6×6×6 k-mesh, 11×11×11 k-mesh for the density of states): 44 s on 16 vCPUs (Intel Xeon)."]}}